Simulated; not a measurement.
{"formula": "Sc3RhZn", "space_group": "Cmcm", "property": "Bader charges", "method": {"name": "r²SCAN, with Bader's analysis of the density", "program": "our DFT code", "known_error": "In our tests on over 100 crystals, our DFT code's and VASP's mean charges of an element differed by 0.01 e in the median, and by about 0.3 e at most, in perchlorates, where our DFT code's match a calculation with all the electrons."}, "notes": ["Sites are numbered by element in the order of the structure's list, and are given only where an element's atoms differ by 0.05 e or more.", "A Bader charge is not an oxidation state: in a salt it's usually smaller, and in an alloy it also counts how the atoms share the space.", "Our own script averages the atoms' charges, and gives any maximum of the density on a bond between two like atoms of a non-metal or metalloid to those atoms.", "Electrons between the atoms, as in an electride, count as an atom's unless the density has a maximum there.", "The remaining notes are on the crystal's structure and ground state.", "r²SCAN can give a metal moments that are too large, or that the real one lacks, and can choose the wrong order."], "values": {"mean_charges_e": {"Sc": 1.21, "Rh": -2.36, "Zn": -1.26}, "charges_of_unlike_sites_e": {"Sc1": 0.97, "Sc2": 1.52, "Sc3": 1.12}, "mean_basin_volumes_Å3": {"Sc": 14.2, "Rh": 29.9, "Zn": 22.7}}, "structure": {"cell": {"a": 4.613, "b": 17.655, "c": 4.67}, "sites": [["Sc", "4c", 0, 0.0681, 0.25], ["Sc", "4c", 0, 0.25, 0.25], ["Sc", "4c", 0, 0.4333, 0.25], ["Rh", "4c", 0, 0.658, 0.25], ["Zn", "4c", 0, 0.842, 0.25]], "relaxed_in": "r²SCAN", "starting_structure": "a calculated one from the Alexandria database"}, "ground_state": {"method": "r²SCAN", "program": "our DFT code", "energy_above_hull_meV_per_atom": 63, "magnetic_order": "antiferromagnetic"}, "run_times": {"this_property": ["Our DFT code, r²SCAN single point with Bader charges, 2 runs (20 atoms, 288 k-points, spin-polarised): 1.7 to 2.2 min each on 16 vCPUs (AMD EPYC)."]}}